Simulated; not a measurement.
{"formula": "CaBr2", "space_group": "Pnnm", "property": "relaxed structure and formation energy", "method": {"name": "r²SCAN+rVV10", "program": "dft", "known_error": "On compounds with a large volume per atom in our tests, it missed measured formation enthalpies by 0.06 eV per atom and volumes by 1.7% on average. Its competing phases and elements may have used any of our builds. Put on one zero, their energies agreed within 0.13 meV per atom in nine of ten, but about one magnetic run in fifty ended in another state."}, "notes": ["A learned potential took the relaxation's first steps, and DFT finished it. No distortion of lower symmetry was looked for, except any that an order of spins or orbitals brings, so the crystal may be unstable against one.", "The hull is built from a list of measured and predicted phases of these elements, in the same method. Most of those were relaxed by a learned potential and then loosely by DFT, which in a few left the potential's cell as it was.", "The formation energy is relative to fcc Ca and solid Br₂.", "A real form can lie above another if it is made at high pressure or temperature. DFT can also misrank two forms, as r²SCAN puts rutile above anatase, and hcp Co above bcc.", "The gap of a halide in r²SCAN+rVV10 is typically 25 to 35% too narrow, by our tests."], "structure": {"cell": {"a": 6.497, "b": 6.896, "c": 4.299}, "sites": [["Ca", "2a", 0, 0, 0], ["Br", "4g", 0.2562, 0.3432, 0]], "relaxed_in": "r²SCAN+rVV10", "before_relaxation": {"source": "a measured one from the Crystallography Open Database", "space_group": "Pnnm", "cell": {"a": 6.584, "b": 6.871, "c": 4.342}, "sites": [["Ca", "2a", 0, 0, 0], ["Br", "4g", 0.275, 0.325, 0]]}}, "values": {"formation_energy_eV_per_atom": -2.292, "energy_above_hull_meV_per_atom": 6, "cohesive_energy_eV_per_atom": 4.02, "band_gap_eV": 5.09, "gap_is_direct": true, "least_direct_gap_eV": 5.09, "density_g_per_cm3": 3.45, "volume_Å3_per_atom": 32.1, "magnetic_order": "none", "dimensions_of_bonding": 3, "is_polar": false, "nearest_neighbours_Å": {"Ca–Br": 2.88}, "neighbours": {"Ca": "6 Br (4 at 2.88 and 2 at 2.89 Å) [CaBr₆ octahedron, angles 83 to 97°]", "Br": "3 Ca (2 at 2.88 and 1 at 2.89 Å)"}, "lowest_mixture_of_other_formulas": [{"formula": "CaBr4", "space_group": "P-1", "share_of_atoms": 0.556, "formation_energy_eV_per_atom": -1.363, "structure_is_from": "Alexandria"}, {"formula": "CaBr", "space_group": "P-6m2", "share_of_atoms": 0.444, "formation_energy_eV_per_atom": -1.538, "structure_is_from": "the Materials Project"}], "energy_above_that_mixture_meV_per_atom": -852}, "measured": ["Measured at an unlisted temperature: a = 6.584 Å, b = 6.871 Å and c = 4.342 Å (Brackett et al., Journal of Inorganic and Nuclear Chemistry 25, 1295, 1963; COD 4031227). The relaxed volume is 1.9% smaller. In the measured cell, the relaxed fractional coordinates put every atom within 0.18 Å of its measured place.", "The measured enthalpy of formation is −2.36 eV per atom, at 298 K, from heats of solution, taken here to be of the form with space group Pnnm (assessed by Chase et al., Journal of Physical and Chemical Reference Data, 1975). Measured enthalpies take bromine as liquid, and the calculation as solid.", "The measured quadrupole coupling of its Br atoms is 75.1 MHz, for ⁷⁹Br, by solid-state NMR (Widdifield and Bryce, The Journal of Physical Chemistry A, 2010).", "A measured enthalpy of formation is usually for about 298 K, and from the elements in their standard states. It includes zero-point motion and the heat that the compound and its elements take up from 0 K, which a calculated formation energy leaves out.", "Measured: cohesive energy 263.8 kcal/mol (298 K).", "Measured: cohesive energy 257.3 kcal/mol (experimental atomization energy per formula unit).", "Measured: density 3.3 g/cm³ (298 K).", "Measured: density 3.35 g/cm³ (298 K).", "Measured: density 3.353 g/cm³ (given as specific gravity).", "Measured: formation enthalpy -682.8 kJ/mol.", "Measured: formation enthalpy -683.3 kJ/mol, or -2.361 eV/atom (298 K).", "Measured: volume 32.74 Å³/atom (diffraction)."], "notes_on_the_results": {"notes": ["Through its 6 Br, Ca shares edges with 2 Ca, and corners with 8 Ca (Ca–Br–Ca 129°).", "The crystal lies 6 meV per atom above another structure of this formula, one from Alexandria in space group R-3m. That structure has a formation energy of −2.298 eV per atom and 32.2 Å³ per atom, and is listed with 3 atoms in its primitive cell. On its own mesh of k-points, that structure's gap is 4.9 eV in r²SCAN+rVV10.", "The relaxed crystal is itself among the listed phases, one from the Materials Project, and the Materials Project or the COD lists a sample in its space group.", "No moments survive from a start with parallel spins.", "The band gap is direct, at Γ."]}, "run_times": {"relaxation_and_ground_state": ["r²SCAN+rVV10 single point, 2 runs (6 atoms): 9 s (48 k-points, spin-polarised) and 10 s (192 k-points) on 4 vCPUs (Intel Xeon).", "r²SCAN+rVV10 relaxation (6 atoms, 48 k-points, 5 steps): 9 s on 4 vCPUs (Intel Xeon).", "r²SCAN+rVV10 single point with band energies, 2 runs (6 atoms, 48 k-points): 5 s (bands at 9 k-points) and 13 s (bands at 87 k-points) on 4 vCPUs (Intel Xeon).", "Together these used 3.1 vCPU-minutes."]}}